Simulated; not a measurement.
{"formula": "Hf2NiGa3", "space_group": "Cm", "property": "plasma frequency and Fermi velocity", "method": {"name": "r²SCAN", "program": "The DFT code and BoltzTraP2 26.3.1", "known_error": "In our tests on 28 metals, its plasma frequencies missed the measured ones by 13% in the median and were mostly too high, most of all in the magnets Fe and FeSn, at 1.7 and 2.6 times the measured."}, "notes": ["BoltzTraP2 interpolated the bands from 621 irreducible k-points. The sums over the Fermi surface are at 300 K, without spin–orbit coupling. The plasma frequency is Drude's, unscreened. All electrons are taken to have one mean free path λ, which isn't calculated. Correlations that make electrons heavier are left out."], "structure": {"cell": {"a": 9.684, "b": 4.111, "c": 6.438, "beta": 130.99}, "sites": [["Hf", "2a", 0, 0, 0], ["Hf", "2a", 0.0833, 0, 0.5807], ["Ni", "2a", 0.3704, 0, 0.559], ["Ga", "2a", 0.3769, 0, 0.1773], ["Ga", "2a", 0.6841, 0, 0.9545], ["Ga", "2a", 0.7158, 0, 0.4196]], "relaxed_in": "r²SCAN", "starting_structure": "a calculated one from the Materials Project"}, "values": {"plasma_frequency_eV": 3.5, "rms_fermi_velocity_1e5_m_per_s": 4.38, "resistivity_times_mean_free_path_1e-16_ohm_m2": 18.1, "lowest_plasma_frequency_eV": 3.05, "highest_plasma_frequency_eV": 4.14, "resistivity_times_mean_free_path_along_best_axis_1e-16_ohm_m2": 13.4, "resistivity_times_mean_free_path_along_worst_axis_1e-16_ohm_m2": 22.0}, "ground_state": {"method": "r²SCAN", "program": "dft", "energy_above_hull_meV_per_atom": 27, "magnetic_order": "none"}, "notes_on_the_results": {"notes": ["The plasma frequency is 4.14 eV at 11° from the normal to the bc plane, 3.21 along b and 3.05 at 11° from c, with a root mean square of 3.50. On their own k-mesh, these sums have 0.39 states per eV and atom at the Fermi level.", "The resistivity times λ is 13.4 × 10⁻¹⁶ Ω m² at 14° from the normal to the bc plane, 21.9 along b and 22.0 at 14° from c, with a harmonic mean of 18.1."]}, "run_times": {"this_property": ["r²SCAN single point with band energies (6 atoms, 480 k-points, bands at 216 k-points): 38 s on 4 vCPUs (AMD EPYC).", "r²SCAN single point with band energies, 2 runs (6 atoms, 480 k-points): 17 s (bands at 320 k-points) and 21 s (bands at 621 k-points) on 16 vCPUs (AMD EPYC).", "BoltzTraP2, band interpolation and Boltzmann transport, 2 runs (6 atoms, 5 bands): 3 s (216 irreducible k-points) and 4 s (621 irreducible k-points) on 4 vCPUs (AMD EPYC).", "Together these used 13 vCPU-minutes."]}}